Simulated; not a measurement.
{"material": "amorphous Fe₆₂B₃₃Ni₅", "nominal_atomic_percent": {"B": 33.0, "Fe": 62.0, "Ni": 5.0}, "how_its_cells_were_made": "The learned potential PET-OMat-S 1.0 cooled 4 melts of about 100 atoms (starting temperature 2400 to 2500 K) at 66 to 68 K/ps, with its pressure corrected to DFT's, to 45% of their starting temperature, and then to 300 K in a few ps. VASP, in r²SCAN at one k-point, with collinear spin from a ferromagnetic start, then relaxed each glass's atoms and volume at 0 K. So fast a quench leaves more disorder than a real glass has, and the composition may really crystallise or unmix.", "cell": "Number 1 of 4. One cell's values scatter about the glass's.", "atoms_in_the_cell": {"B": 32, "Fe": 61, "Ni": 5}, "structure": {"method": "A learned potential's quench, relaxed in r²SCAN by VASP.", "cubic_cell_side_angstrom": 9.799, "positions_angstrom": {"B": [[4.96, 1.55, 8.98], [1.05, 7.11, 6.14], [4.82, 7.38, 7.61], [7.44, 0.6, 2.5], [9.47, 5.91, 1.99], [4.04, 8.43, 0.94], [4.79, 5.72, 3.98], [8.2, 6.28, 3.17], [2.17, 7.28, 3.18], [3.63, 4.6, 1.32], [2.06, 1.22, 2.39], [9.47, 9.79, 4.83], [7.06, 3.17, 0.55], [4.4, 3.07, 2.05], [6.68, 8.25, 5.19], [3.76, 6.12, 6.83], [0.41, 3.02, 5.18], [2.37, 7.47, 1.35], [4.69, 8.61, 2.56], [7.94, 1.69, 7.17], [4.71, 5.41, 0.23], [1.18, 2.82, 9.31], [3.1, 4.43, 6.98], [6.99, 8.98, 9.25], [3.93, 1.46, 5.54], [0.93, 1.25, 8.33], [0.26, 8.74, 9.75], [9.74, 6.61, 7.45], [1.39, 4.52, 4.17], [6.28, 4.1, 6.44], [8.85, 5.66, 0.34], [3.26, 9.75, 4.89]], "Fe": [[6.68, 4.44, 4.32], [4.5, 9.28, 8.76], [1.9, 5.94, 7.6], [6.27, 2.41, 2.62], [0.34, 6.58, 4.04], [1.75, 5.48, 2.17], [8.54, 7.4, 8.88], [3.8, 1.8, 3.52], [2.89, 1.59, 9.02], [9.1, 4.4, 3.86], [4.24, 2.64, 7.3], [2.51, 2.85, 1.24], [0.0, 1.19, 6.47], [5.64, 4.85, 2.08], [4.23, 0.87, 1.29], [8.15, 8.63, 3.58], [0.96, 2.87, 3.0], [9.54, 4.72, 8.44], [0.12, 0.36, 2.85], [0.75, 1.12, 0.68], [9.04, 8.2, 6.19], [2.56, 3.18, 5.34], [4.04, 6.62, 2.11], [7.56, 0.26, 5.72], [0.42, 7.95, 1.97], [7.7, 7.06, 1.32], [4.99, 9.46, 6.14], [8.88, 2.43, 8.91], [1.41, 8.58, 4.78], [8.74, 0.06, 8.39], [5.03, 5.08, 7.97], [0.36, 5.07, 5.96], [5.78, 0.08, 3.8], [8.56, 2.2, 1.68], [8.31, 3.42, 6.17], [8.45, 1.88, 4.19], [5.51, 6.66, 5.79], [1.32, 3.15, 7.3], [6.66, 1.2, 0.32], [7.54, 5.7, 7.26], [2.74, 9.21, 2.77], [3.08, 8.04, 6.59], [1.55, 1.18, 4.57], [0.3, 4.03, 0.94], [7.9, 4.51, 1.89], [6.2, 8.93, 1.43], [8.48, 9.45, 0.98], [6.22, 7.14, 3.33], [4.04, 7.87, 4.33], [6.34, 0.72, 7.78], [2.68, 4.36, 9.17], [6.63, 3.04, 8.17], [0.91, 6.66, 9.73], [3.39, 6.96, 9.22], [6.93, 5.07, 9.57], [3.42, 4.27, 3.37], [2.63, 6.04, 4.94], [5.8, 7.18, 9.48], [1.08, 8.63, 7.83], [2.49, 0.67, 6.85], [4.97, 3.28, 0.16]], "Ni": [[2.24, 9.09, 0.19], [5.91, 2.21, 5.45], [6.73, 8.18, 7.35], [7.86, 6.49, 5.06], [4.56, 4.46, 5.57]]}}, "density": {"method": "The volume that VASP's r²SCAN gave after the learned potential's quench.", "known_error": "Against 31 measured amorphous metals it was 3% high on average, and its root-mean-square error in a change was 9%.", "g_per_cm3": 7.14}}